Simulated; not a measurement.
{"fragment": "CHCHCC(O)CH2CH2CC", "formula": "C8H6O", "face": "Ir(100)", "about": "Part of a network of reactions for the thermal atomic layer deposition of Ir on itself. The slab was cut from the crystal at rev-vdW-DF2's lattice (a = 3.859 Å), and is 7.7 Å thick, with its lowest 60% of atoms held. In rev-vdW-DF2 its surface energy is 22% above that of the lowest face that was tried, (111). In rev-vdW-DF2's tests of this slab with Cl, CO and an adatom, a finer k-mesh than the energies' moved an energy of adsorption by up to 0.009 eV (0.5%), a wider cell (where the site was the same) by 0.02 eV (0.9%), and more held layers by 0.06 eV (3.3%), where the percentages are of those energies' mean size. This face is as it was cut. A real clean Ir(100) takes on a denser, nearly hexagonal top layer, which many adsorbates undo, and which wasn't calculated.", "method": "Plane-wave PAW DFT. rev-vdW-DF2 made the structures and vibrations, from starts that learned potentials proposed, and r²SCAN+rVV10, optB88-vdW and RPBE are single points on those structures. optB88-vdW is close kin to rev-vdW-DF2, so their agreement shows little, and RPBE has no dispersion, so it binds large fragments too weakly. A star marks what is adsorbed. Each fragment is alone in its cell on a clean face, where a film that grows is crowded and rough. Energies are electronic, with no zero-point energy unless they say so. The slab is Ir80, with its lowest 48 atoms held, in a cell of 1.19 nm² by 25 Å, with a dipole correction. Its k-mesh is 2×2 shifted for structures and 3×3 shifted for energies, which are extrapolated from a Gaussian smearing of 0.2 eV. Each energy had a search for lower electronic states. rev-vdW-DF2's also tested for a magnet, and the other methods have spin only where it found one. Free molecules and solids were relaxed in rev-vdW-DF2 too, in cells and meshes of their own, and each method has one cutoff for them and the slab. Atoms count as bonded within 1.22 times the sum of their covalent radii plus 0.1 Å, and hollows of different stacking aren't told apart. Wavenumbers are with the slab held still, so by the reduced mass the stretch of a bond to one of its atoms is too low, by up to about half where that atom is much the lighter.", "search": "The learned potential PET-MAD relaxed 112 starts, which were made by docking it at random sites. It then tried 96 changes to the lowest. Another learned potential relaxed 144 more starts. DFT relaxed 5 of the proposed structures.", "known_errors": ["Against 9 binding energies of H, O and small molecules on Ru, Rh and Ir, derived from measurements, the mean absolute error was 0.33 eV (29% of the mean size) in rev-vdW-DF2, 0.49 (43%) in r²SCAN+rVV10, 0.33 (29%) in optB88-vdW and 0.29 (25%) in RPBE. In rev-vdW-DF2, all of them were too strong. RPBE's error is mostly that of NH₃ and two alkanes, which it binds too weakly or not at all. In rev-vdW-DF2, 7 differences between them of over 0.2 eV (0.61 on average) were 25% off, and 100% had the right sign. So rev-vdW-DF2 missed our pass mark (0.2 eV and 25%, with differences under 50% off and 85% right in sign). Trends between faces are barely tested. No measured case had a halogen, a precursor or a large ligand, or was on Mo or a compound.", "A random 75 early fragments were searched again, about three times as hard and from another seed. In rev-vdW-DF2 that found a state over 0.1 eV lower (3% of a mean formation energy) in 6 of them, by at most 0.8 eV. The larger ones among them had had about 50 to 65 starts on PET-MAD, where later ones have 112."], "first_starts_that_became_something_else_on_PET-MAD": {"CCHCC(O)CH2CH2CC* + H*": 11, "CHCCC(O)CH2CH2CC* + H*": 7, "cyclo[C(C)CCHCC(O)CH2CH2]* + H*": 1, "cyclo[C(CH2CH2CC)C(CHCH)O]*": 1, "others": 4}, "formation_energy_eV": {"reaction": "8 CH4(g) + H2O(g) → CHCHCC(O)CH2CH2CC* + 14 H2(g)", "rev-vdW-DF2": 6.41, "r²SCAN+rVV10": 6.95, "optB88-vdW": 6.6, "RPBE": 9.74, "range": "3.33 eV, 45% of their mean size (0.54 eV without RPBE)", "signs": "agree"}, "in_rev-vdW-DF2": {"bonded": "C to 2 Ir (×4); C to 1 Ir; O to 2 Ir", "bonds_to_the_slab_Å": {"C1–Ir(s)": [1.96, 2.0], "C2–Ir(s)": [2.1, 2.12], "C9–Ir(s)": [2.45], "O10–Ir(s)": [2.18, 2.19], "C11–Ir(s)": [2.05, 2.12], "C14–Ir(s)": [2.05, 2.13]}, "own_bonds_Å": {"C1–C2": 1.42, "C2–C3": 1.51, "C3–C6": 1.54, "C6–C9": 1.52, "C9–O10": 1.35, "C9–C11": 1.45, "C11–C12": 1.45, "C12–C14": 1.44}, "bader_charge_e": -1.18, "bader_charges_e": {"C1": -0.32, "C2": -0.22, "C3": 0.07, "C6": 0.05, "C9": 0.52, "O10": -1.0, "C11": -0.23, "C12": -0.06, "C14": -0.24}, "work_function_eV": {"clean": 5.81, "with_it": 4.69}, "d_band_centre_of_the_bonded_atoms_when_clean_eV": -2.02, "largest_move_of_a_slab_atom_Å": 0.13, "wavenumbers_cm-1": "133 176 197 239 266 274 284 355 380 409 415 435 453 481 506 562 594 616 680 761 798 814 872 890 983 1005 1018 1130 1166 1177 1184 1202 1231 1265 1309 1322 1359 1401 1405 2922 2939 2972 2992 3011 3026", "poses_and_their_eV_above_it_on_the_structures_mesh": [["C to 2 Ir (×4); C to 1 Ir; O to 2 Ir", 0.0], ["C to 3 Ir; C to 2 Ir (×3); O to 1 Ir; C to 1 Ir", 0.33], ["C to 4 Ir; C to 2 Ir (×4); O to 2 Ir", 0.37], ["C to 3 Ir; C to 2 Ir (×3); O to 1 Ir", 0.44]], "structure_Å": "C1 0.00 0.00 1.20; C2 -0.02 -1.35 1.62; C3 0.38 -1.85 2.99; H4 -0.51 -1.90 3.64; H5 1.06 -1.09 3.42; C6 1.09 -3.22 3.00; H7 0.35 -4.02 2.82; H8 1.53 -3.38 4.00; C9 2.20 -3.33 1.96; O10 2.81 -2.16 1.68; C11 2.82 -4.58 1.55; C12 2.28 -5.84 2.01; H13 1.56 -5.84 2.84; C14 2.83 -7.11 1.62; H15 2.78 -7.92 2.36; Ir(s) -1.35 0.90 0.09; Ir(s) 1.41 0.87 0.07; Ir(s) -1.36 -1.91 0.11; Ir(s) 1.34 -1.85 0.08; Ir(s) 1.32 -4.59 0.05; Ir(s) 4.24 -1.87 0.06; Ir(s) 4.23 -4.59 0.05; Ir(s) 1.40 -7.34 0.06; Ir(s) 4.16 -7.32 0.07"}, "run_times": ["a search for a fragment's poses with the learned potential PET-MAD (95 atoms): 1,170 s on 16 vCPUs (Intel Xeon).", "relaxations with a learned potential, and not DFT (95 atoms): 30 s on one shared H100.", "rev-vdW-DF2 relaxation of a slab, 6 runs (80 to 95 atoms): 58 to 260 s each on 16 vCPUs (AMD EPYC, Intel Xeon).", "rev-vdW-DF2 single point on a slab, with a search for lower electronic states, 3 runs (80 to 95 atoms): 29 to 719 s each on 16 vCPUs (AMD EPYC, Intel Xeon).", "r²SCAN+rVV10 single point on a slab, with a search for lower electronic states, 2 runs (80 to 95 atoms): 193 to 513 s each on 16 vCPUs (AMD EPYC, Intel Xeon).", "optB88-vdW single point on a slab, with a search for lower electronic states, 2 runs (80 to 95 atoms): 49 to 70 s each on 16 vCPUs (AMD EPYC).", "RPBE single point on a slab, with a search for lower electronic states, 2 runs (80 to 95 atoms): 56 to 84 s each on 16 vCPUs (AMD EPYC, Intel Xeon).", "rev-vdW-DF2 force constants of an adsorbate by finite differences in the DFT code, 3 runs (95 atoms): 638 to 884 s each on 16 vCPUs (AMD EPYC, Intel Xeon)."]}